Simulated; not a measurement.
{"formula": "KFe3(HPO4)2(H2PO4)F2", "space_group": "C2/c", "property": "magnetic ground state among collinear orders", "method": {"name": "r²SCAN+U (U = 2.5 eV on Fe)", "program": "dft", "known_error": "On oxides and halides with a U in our tests, it told rightly whether a magnet has a net moment or is an antiferromagnet in 158 of 184, missed measured ordered moments by 0.3 μB on average, and gave an order to 10 of 11 that really have none. Its competing phases and elements may have used any of our builds. Put on one zero, their energies agreed within 0.13 meV per atom in nine of ten, but about one magnetic run in fifty ended in another state."}, "notes": ["The moments are spins alone, and a site's is that within a sphere whose radius is about 0.4 of its atom's shortest bond.", "A label such as Fe1 counts that element's sites, in the structure's order.", "In our tests on oxides, the gap in r²SCAN with a U missed measured ones by 0.5 eV on average, and was about as often too wide as too narrow."], "caution": "Some of these results are doubtful; see the notes after them.", "values": {"magnetic_order": "antiferromagnetic", "kind_of_order_is_decided_in_this_method": true, "net_moment_μB_per_formula_unit": 0.0, "site_moments_μB": {"Fe1": [3.45, -3.45], "Fe2": [3.43, -3.43], "O5": [0.04, -0.04], "O6": [0.04, -0.04]}, "list_of_orders": [{"order": "the ground state's order (spins opposed in none of the Fe1–Fe2 pairs at 2.95 Å, all at 3.71 Å and all of the Fe2–Fe2 pairs at 6.18 Å)", "energy_meV_per_magnetic_atom": -4.9}, {"order": "spins opposed in none of the Fe1–Fe2 pairs at 2.95 Å, all at 3.71 Å and none of the Fe2–Fe2 pairs at 6.18 Å", "energy_meV_per_magnetic_atom": -4.6}, {"order": "spins opposed in none of the Fe1–Fe2 pairs at 2.95 Å, half at 3.71 Å and all of the Fe2–Fe2 pairs at 6.18 Å", "energy_meV_per_magnetic_atom": -3.2}, {"order": "spins opposed in all of the Fe1–Fe2 pairs at 2.95 Å, all at 3.71 Å and all of the Fe2–Fe2 pairs at 6.18 Å", "energy_meV_per_magnetic_atom": -0.6}, {"order": "parallel spins", "energy_meV_per_magnetic_atom": 0}]}, "structure": {"cell": {"a": 20.056, "b": 7.626, "c": 7.55, "beta": 103.58}, "sites": [["K", "4e", 0, 0.1375, 0.25], ["Fe", "4c", 0.25, 0.25, 0], ["Fe", "8f", 0.1577, 0.4748, 0.3071], ["H", "8f", 0.0784, 0.268, 0.97], ["H", "8f", 0.1365, 0.0782, 0.2284], ["P", "4e", 0, 0.6296, 0.25], ["P", "8f", 0.1757, 0.1326, 0.5808], ["O", "8f", 0.0306, 0.2381, 0.9104], ["O", "8f", 0.0577, 0.4771, 0.7091], ["O", "8f", 0.1199, 0.0031, 0.6238], ["O", "8f", 0.141, 0.2182, 0.4004], ["O", "8f", 0.1952, 0.2647, 0.7363], ["O", "8f", 0.2385, 0.025, 0.5639], ["F", "8f", 0.1576, 0.3607, 0.0513]], "relaxed_in": "r²SCAN+U (U = 2.5 eV on Fe)", "starting_structure": "a measured one from the Crystallography Open Database"}, "ground_state": {"method": "r²SCAN+U", "program": "dft", "energy_above_hull_meV_per_atom": 0}, "notes_on_the_results": {"notes": ["By their coarse meshes of k-points, the list's energies can be several meV off.", "Spins are parallel out to 2.95 Å, and opposed in all of the Fe1–Fe2 pairs at 3.71 Å and in all of the Fe2–Fe2 pairs at 3.79 Å.", "This is the lowest state found from 21 collinear starts. The list's distances and energies, per Fe, are from rougher runs with fewer k-points, on the structure relaxed from parallel spins. With the full k-points, and relaxed only where that promised a gain, this state lies 4.9 meV per Fe below parallel spins. Relaxing this order promised next to no gain, so its structure is the one to which the parallel start relaxed. The list leaves out further states, from −2.9 up.", "The electrons with a U may settle in several states, and this is the lowest that a search found in this cell."]}}